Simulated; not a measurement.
{"formula": "CH6CdCl3N3", "space_group": "Pnma", "property": "orbital make-up of the electronic states", "method": {"name": "r²SCAN+rVV10, with Löwdin's projections of the states", "program": "our DFT code", "known_error": "In our tests on 61 crystals, our DFT code and VASP agreed within 0.05 eV on a centre and 1 point on a share nine times in ten, but another choice of orbitals often changes a share by 10 to 60% of itself, and typically moves a centre by 0.1 eV, or by 0.3 for an early metal's d and 0.7 for a metal's p."}, "notes": ["Our DFT code projects the states on free atoms' orbitals, made orthogonal by Löwdin's method, and our own script averages over energy, so counts and shares are approximate.", "A shell's centre is the mean energy of the middle 80% of its filled states, over all its element's atoms, and its marks are the means around their 10% and 90% points. Its count includes its share of the bonds, so a formally empty shell has one too.", "What a shell has below the lowest energy that is counted, as in the 2s bands of N, O and F, is left out, so its count can be short.", "In our tests against measurement (in arXiv:1505.05245 and arXiv:2007.11150), r²SCAN put the d states of Zn and Cd 1.6 to 3.2 eV too high.", "Energies are from the valence-band top, and states are counted down to −12 eV, or −17 for Cd 4d. A shell may have gaps between its marks, so its centre is a mean and needn't be a level. Weight in a distant band can pull a mark far out, and the centre too.", "The shares of the highest filled and the lowest empty state are means over any states that are degenerate with them. Those within 0.3 eV can differ, since a flatter band nearby can outweigh that state.", "The remaining notes are on the crystal's structure and ground state.", "The gap in r²SCAN+rVV10 is typically 20 to 30% too narrow, by our tests."], "caution": "Some of these results are doubtful; see the notes after them.", "values": {"filled_shells": {"Cd 4d": {"electrons_per_atom": 10.0, "centre_eV": -6.53, "lower_mark_eV": -6.8, "upper_mark_eV": -5.9}, "C 2p": {"electrons_per_atom": 1.8, "centre_eV": -5.91, "lower_mark_eV": -8.4, "upper_mark_eV": -4.5}, "N 2p": {"electrons_per_atom": 4.2, "centre_eV": -4.71, "lower_mark_eV": -9.1, "upper_mark_eV": -0.2}, "H 1s": {"electrons_per_atom": 0.5, "centre_eV": -6.98, "lower_mark_eV": -9.9, "upper_mark_eV": -5.8}, "Cl 3p": {"electrons_per_atom": 5.7, "centre_eV": -1.26, "lower_mark_eV": -2.9, "upper_mark_eV": -0.4}}, "shares_within_0.3_eV_of_the_valence_band_top_percent": {"N 2p": 72, "Cl 3p": 25, "Cd 4d": 1, "the rest": 1}, "shares_within_0.3_eV_of_the_conduction_band_bottom_percent": {"Cl 3p": 21, "H 1s": 9, "the rest": 70}, "shares_of_the_highest_filled_state_percent": {"N 2p": 83, "Cl 3p": 16, "Cd 4d": 1, "the rest": 1}, "shares_of_the_lowest_empty_state_percent": {"Cl 3p": 18, "H 1s": 12, "the rest": 70}}, "structure": {"cell": {"a": 6.535, "b": 8.145, "c": 15.323}, "sites": [["Cd", "4c", 0.0897, 0.25, 0.2498], ["C", "4c", 0.2451, 0.25, 0.5678], ["N", "4c", 0.1943, 0.25, 0.6519], ["N", "8d", 0.2712, 0.1087, 0.5259], ["H", "8d", 0.1896, 0.1446, 0.6867], ["H", "8d", 0.2421, 0.0007, 0.5563], ["H", "8d", 0.2057, 0.6057, 0.9606], ["Cl", "4c", 0.3401, 0.25, 0.1137], ["Cl", "8d", 0.1602, 0.5291, 0.815]], "relaxed_in": "r²SCAN+rVV10", "starting_structure": "a calculated one from the Alexandria database"}, "ground_state": {"method": "r²SCAN+rVV10", "program": "our DFT code", "energy_above_hull_meV_per_atom": 24, "magnetic_order": "none"}, "notes_on_the_results": {"notes": ["The rest of the states lies in shells that aren't named, such as most elements' outer s, or in no orbital, as between the atoms. At the conduction-band bottom it is so large that the named shells are a poor description. Most metals' empty p shells aren't projected on, so their neighbours' counts and shares take in part of that weight.", "The remaining notes are on the crystal's structure and ground state.", "The crystal's relaxation moved far from the starting structure."]}, "run_times": {"this_property": ["Our DFT code, r²SCAN+rVV10 single point with density of states (56 atoms, 36 k-points, 252-point k-mesh for the density of states): 50 s on 16 vCPUs (AMD EPYC)."]}}